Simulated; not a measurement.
{"formula": "Ba8RhPt2Zn", "space_group": "P2/m", "property": "electric field gradients and quadrupole couplings", "method": {"name": "r²SCAN", "program": "dft", "known_error": "These runs use the DFT code's usual PAW data, as the ground state did."}, "notes": ["The gradients are for atoms at rest. Vzz is the tensor's principal value of largest size. A coupling is the size of eQVzz/h, for the isotope's tabulated quadrupole moment Q (Stone, IAEA, INDC(NDS)-0833, 2021). A site's number counts its element's sites in the structure's order.", "Spin–orbit coupling is left out, which can move the gradients at and beside Pt. In our tests it moved some heavy elements' by next to nothing, and Bi's in Bi₂Se₃ by over half.", "At Ba1, Ba2, Ba3, Rh and Zn, a coarser mesh of k-points may change the gradient by up to a quarter, or by 0.04 × 10²¹ V/m² where it is small.", "We haven't compared a gradient at Pt with measurement, so the known error doesn't cover it.", "The gradients are those of the magnetic state, whose order, uneven filling of the orbitals or slight distortion can give a site a gradient or an asymmetry that the structure's symmetry forbids. Where it makes a site's atoms differ, the largest is given. An NQR line leaves out the hyperfine field of that order, which would split it."], "caution": "Some of these results are doubtful; see the notes after them.", "structure": {"cell": {"a": 7.532, "b": 9.474, "c": 7.581, "beta": 90.95}, "sites": [["Ba", "2m", 0.286, 0, 0.6975], ["Ba", "2n", 0.3067, 0.5, 0.6781], ["Ba", "4o", 0.21, 0.2302, 0.1943], ["Rh", "1a", 0, 0, 0], ["Pt", "2l", 0.5, 0.2451, 0.5], ["Zn", "1b", 0, 0.5, 0]], "relaxed_in": "r²SCAN", "starting_structure": "a calculated one from the Alexandria database"}, "values": {"sites": {"Ba1": {"Vzz_1e21_V_per_m2": 6.41, "asymmetry": 0.58, "isotope": "137Ba", "quadrupole_coupling_size_MHz": 36.6, "highest_NQR_line_MHz": 19.3}, "Ba2": {"Vzz_1e21_V_per_m2": 6.23, "asymmetry": 0.2, "isotope": "137Ba", "quadrupole_coupling_size_MHz": 35.5, "highest_NQR_line_MHz": 17.9}, "Ba3": {"Vzz_1e21_V_per_m2": -5.22, "asymmetry": 0.7, "isotope": "137Ba", "quadrupole_coupling_size_MHz": 29.8, "highest_NQR_line_MHz": 16.1}, "Rh": {"Vzz_1e21_V_per_m2": -1.16, "asymmetry": 0.69}, "Pt": {"Vzz_1e21_V_per_m2": -5.57, "asymmetry": 0.76, "Vzz_axis": "at 50° to its shortest bond (to Ba)"}, "Zn": {"Vzz_1e21_V_per_m2": 1.06, "asymmetry": 0.94, "isotope": "67Zn", "quadrupole_coupling_size_MHz": 3.13, "highest_NQR_line_MHz": 0.837}}}, "ground_state": {"method": "r²SCAN", "program": "dft", "energy_above_hull_meV_per_atom": 71, "magnetic_order": "ferromagnetic", "kind_of_order_is_decided_in_this_method": false}, "notes_on_the_results": {"notes": ["By Löwdin's projections in the DFT code, Pt's d orbitals hold 9.22 electrons, and dxy + dx²−y² − (dxz + dyz)/2 − dz² is −0.02, with z along the axis of Vzz. These counts move charge from anions to cations, so they compare only between sites with like neighbours, and to about 0.03 electron. A positive imbalance makes Vzz more positive, but uneven p orbitals, which aren't counted, often outweigh it.", "The gradient at Pt is what is left of large parts that cancel.", "Where the asymmetry is near 1, Vzz's sign and axis say little.", "The remaining notes are on the crystal's structure and ground state.", "The magnetic order is undecided, since no order with opposed spins was tried. DFT often gives a metal weak moments that the real one lacks, so this one's may not be real."]}, "run_times": {"this_property": ["r²SCAN single point with electric field gradients (12 atoms, 360 k-points, spin-polarised): 9.5 min on 16 vCPUs (Intel Xeon).", "r²SCAN single point with electric field gradients on a coarser k-mesh as a check (12 atoms, 160 k-points, spin-polarised): 2.2 min on 16 vCPUs (Intel Xeon).", "r²SCAN single point, 2 runs (12 atoms, 160 k-points, spin-polarised): 3.2 to 9.9 min each on 16 vCPUs.", "Together these used 6.6 vCPU-hours."]}}